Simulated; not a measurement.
{"formula": "NiRhSn2", "space_group": "Pnnm", "property": "electric field gradients and quadrupole couplings", "method": {"name": "r²SCAN", "program": "our DFT code", "known_error": "In our tests on 74 crystals, 83 quadrupole couplings of various elements lay typically 10% from the measured ones, and within 25% four times in five, though small ones can be far off."}, "notes": ["The gradients are for atoms at rest. Vzz is the tensor's principal value of largest size. A coupling is the size of eQVzz/h, for the isotope's tabulated quadrupole moment Q (Stone, IAEA, INDC(NDS)-0833, 2021).", "Spin–orbit coupling is left out, which can move the gradients at and beside Sn. In our tests it moved some heavy elements' by next to nothing, and Bi's in Bi₂Se₃ by over half.", "The gradient at Ni is less sure than the known error says. In our repeats of gradients over 0.3 × 10²¹ V/m² that passed our other checks, our DFT code's and VASP's sizes differed by over a quarter at 17 of 48 sites of Ni and 12 of 44 of Ir, against 4% of all others."], "caution": "Some of these results are doubtful; see the notes after them.", "structure": {"cell": {"a": 5.34, "b": 6.941, "c": 3.927}, "sites": [["Ni", "2a", 0, 0, 0], ["Rh", "2d", 0, 0.5, 0.5], ["Sn", "4g", 0.2556, 0.3313, 0]], "relaxed_in": "r²SCAN", "starting_structure": "a calculated one from the Alexandria database"}, "values": {"sites": {"Ni": {"Vzz_1e21_V_per_m2": -4.83, "asymmetry": 0.09, "Vzz_axis": "along a (towards a neighbouring Rh)", "isotope": "61Ni", "quadrupole_coupling_size_MHz": 18.9, "highest_NQR_line_MHz": 9.48}, "Rh": {"Vzz_1e21_V_per_m2": -7.98, "asymmetry": 0.49}, "Sn": {"Vzz_1e21_V_per_m2": 11.1, "asymmetry": 0.37}}}, "ground_state": {"method": "r²SCAN", "program": "our DFT code", "energy_above_hull_meV_per_atom": 20, "magnetic_order": "none"}, "notes_on_the_results": {"notes": ["Among the atoms of Ni, Vzz lies along 2 different directions.", "By Löwdin's projections, Ni's d orbitals hold 8.92 electrons, and dxy + dx²−y² − (dxz + dyz)/2 − dz² is +0.09, with z along the axis of Vzz. These counts move charge from anions to cations, so they compare only between sites with like neighbours, and to about 0.03 electron. A positive imbalance makes Vzz more positive, but uneven p orbitals, which aren't counted, often outweigh it.", "At Rh and Sn, a coarser mesh of k-points may change the gradient by up to a quarter, or by 0.04 × 10²¹ V/m² where it is small."]}, "run_times": {"this_property": ["Our DFT code, r²SCAN single point with electric field gradients, 2 runs (8 atoms): 11 s (1,260 k-points) and 24 s (2,640 k-points) on 16 vCPUs (AMD EPYC).", "Our DFT code, r²SCAN single point (8 atoms, 630 k-points): 35 s on 4 vCPUs (AMD EPYC).", "Together these used 12 vCPU-minutes."]}}